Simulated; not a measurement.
{"series": "The resistivity of foreign atoms on the Si site of LaSi2", "what_changes": "the foreign element", "about": "These values are gathered from the members' own records, and the series may have further members that aren't given here. A pair of members is compared in the methods that have both. The methods disagree on it if two put it in opposite orders, each by more than any stated margin, and it's otherwise too close to tell if one is within that margin. Signs are counted likewise. A percentage is null where the mean size is within the margin. Agreement between methods doesn't show that they're right.", "quantities": [{"quantity": "the added resistivity in the dilute limit, in µΩ·cm per at.%, as a mean over directions", "methods_and_checks": ["The cold residual resistivity of a lone relaxed defect, by plane-wave PAW DFT, with no spin–orbit coupling. This method passed its lab check on elemental metals. The main method differed from the measured residual resistivities of 67 solutes and vacancies, in 12 elemental metals, by 30% on average, where our limit for passing is 35%. The 6 vacancies were off by a factor of 1.6 on average (5 too high), and the 12 solutes in cobalt by a factor of 1.6 on average (11 too low). The worst was a magnetic solute, too low by a factor of 4.9 in r²SCAN, but within a quarter in three other functionals. The main method differed from 6 less certain values, among them Ru's only two, by a factor of 2.3 on average. We found no measurement for Rh, Ir or a compound."], "members": [{"member": "C bound to a vacancy on the Si site", "note": "A host atom has moved 0.90 Å from its site, so the name says only how the defect began, and the method is less reliable for it.", "r²SCAN": 22.4, "PBEsol": 20.5, "RPBE": 22.0, "LAK": 24.0}, {"member": "N in a hole 2.6 Å from a vacancy on the Si site", "r²SCAN": 30.8, "PBEsol": 29.1, "RPBE": 31.5, "LAK": 31.4}, {"member": "O bound to a vacancy on the Si site", "r²SCAN": 30.5, "PBEsol": 29.2, "RPBE": 31.7, "LAK": 30.8}, {"member": "Cl bound to a vacancy on the Si site", "r²SCAN": 27.8, "PBEsol": 26.0, "RPBE": 28.5, "LAK": 27.9}], "agreement": {"margin": 0.1, "all methods": {"on_each_member's_sign": {"agree": 4, "disagree": 0}, "on_each_pair's_order": {"agree": 5, "disagree": 1}}, "PBEsol against r²SCAN": {"on_each_member's_sign": {"agree": 4, "disagree": 0}, "on_each_pair's_order": {"agree": 5, "disagree": 0, "too_close_to_tell": 1}, "mean_difference": -1.67, "mean_absolute_difference_as_percent_of_the_mean_size": 6.0, "mean_absolute_difference_in_changes_between_members_as_percent_of_their_mean_size": 6.8}, "RPBE against r²SCAN": {"on_each_member's_sign": {"agree": 4, "disagree": 0}, "on_each_pair's_order": {"agree": 5, "disagree": 1}, "mean_difference": 0.55, "mean_absolute_difference_as_percent_of_the_mean_size": 2.7, "mean_absolute_difference_in_changes_between_members_as_percent_of_their_mean_size": 17.2}, "LAK against r²SCAN": {"on_each_member's_sign": {"agree": 4, "disagree": 0}, "on_each_pair's_order": {"agree": 6, "disagree": 0}, "mean_difference": 0.65, "mean_absolute_difference_as_percent_of_the_mean_size": 2.3, "mean_absolute_difference_in_changes_between_members_as_percent_of_their_mean_size": 17.2}}}]}